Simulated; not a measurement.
{"formula": "HfO2", "space_group": "P4_2/nmc", "property": "point defect", "of": {"defect": "interstitial N"}, "method": {"name": "r²SCAN supercell at one k-point, searched from several starting structures in PBEsol, corrected for its size, and set against HSE06's band edges", "program": "VASP 6.6.1, with our DFT code for the band edges and the permittivity, and pydefect 0.10.1 for the correction", "known_error": "This sort of defect wasn't checked systematically, but donors' levels deeper than 0.1 eV were 0.4 eV from measured ones on average, and anion vacancies' 0.6 eV; formation energies were 0.5 eV off for Schottky and Frenkel pairs, nearly all in halides, and a like calculation of neutral oxygen vacancies was 0.8 eV off."}, "notes": ["Charges from +5 to −3 were calculated, in a supercell of 60 atoms whose images lie 9.5 Å apart. There, at one mean-value k-point, away from Γ, VASP relaxed 29 defect structures with PBEsol, and then, with r²SCAN, the best at each charge that the defect held. A relaxation stops, often at its first step in the second functional, once it is predicted to gain under 4 meV more in the first or 8 meV in the second, and that gain is counted. One that runs out of steps may have up to 50 meV left. The size correction (after Kumagai and Oba) uses a static permittivity of 17 to 174 by axis.", "Each charge's spin was chosen at a k-point that splits degenerate levels, and in PBEsol unless another came close there, so a higher one may be the true one. Only its likeliest places were calculated, so a lower one may have been missed. Only the nearest neighbours are listed, so longer bonds may be left out.", "The remaining notes are on the crystal's structure and ground state.", "The gap in r²SCAN is typically 20 to 30% too narrow, by our tests."], "caution": "Some of these results are doubtful; see the notes after them.", "structure": {"origin_choice": 2, "cell": {"a": 3.577, "c": 5.203}, "sites": [["Hf", "2a", 0.75, 0.25, 0.75], ["O", "4d", 0.25, 0.25, 0.0539]], "relaxed_in": "r²SCAN", "starting_structure": "a calculated one from the Materials Project"}, "values": {"stable_charges": null, "transition_levels": null, "formation_energy_with_fermi_level_at_valence_band_top_eV": null, "formation_energy_with_fermi_level_in_mid_gap_eV": null}, "ground_state": {"method": "r²SCAN", "program": "our DFT code", "energy_above_hull_meV_per_atom": 48, "magnetic_order": "none"}, "notes_on_the_results": {"notes": ["The band edges are HSE06's, by our DFT code, 6.4 eV apart. Aligned by the mean electrostatic potential, HSE06's valence-band top lies 0.68 eV below r²SCAN's, and its conduction-band bottom 0.44 eV above r²SCAN's, whose gap is 5.25 eV with the supercell's settings. These values leave out spin–orbit coupling, which hardly changes the ground state's gap. Unless it is said below, a deep level stays put while those edges move, so its depth changes by that edge's shift.", "The defect's levels aren't settled, since at a charge of −3 the whole cell rearranged. Started from the same rearrangement, the perfect supercell gains nothing that matters in PBEsol, so the rearrangement is the defect's own, and reaches too far for this cell.", "The study goes on without counting those runs of the defect, so none of the numbers below is settled. That leaves no calculated state at a charge of −3, though one there may be stable. It may lie far lower, so any formation energy below may be far too high, and any charge beyond those that were calculated is a guess. As the Fermi level rises through the gap, the defect's charge goes from +5 to +3, then +1, then 0, then −1, then −2. (+5/+3) lies 1.70 eV above the valence-band top and 4.67 eV below the conduction-band bottom. It takes more than one electron at once (negative U), and there the charge +4 lies 0.44 eV higher. (+3/+1) lies 1.98 eV above the valence-band top and 4.39 eV below the conduction-band bottom. It takes more than one electron at once, but there the charge +2 lies 0.04 eV higher, so near that a negative U isn't shown. (+1/0) lies 2.25 eV above the valence-band top and 4.12 eV below the conduction-band bottom. (0/−1) lies 2.49 eV above the valence-band top and 3.88 eV below the conduction-band bottom. (−1/−2) lies 3.98 eV above the valence-band top and 2.39 eV below the conduction-band bottom.", "At a charge of −2, with one unpaired electron and 82% of the atoms' spin on one N and one O, it has 3 Hf at 2.09 Å and 3 O at 2.09 to 2.44 Å, and one O atom has moved 1.1 Å away from it. At a charge of −1, it has 1 O at 1.48 Å, and one O atom has moved 0.9 Å away from it. At a charge of 0, with one unpaired electron and 75% of the atoms' spin on one N and one O, it has 1 O at 1.35 Å, and 2 O atoms have moved 0.7 to 0.9 Å away from it. At a charge of +1, it has 2 O at 1.41 to 1.52 Å, and one O atom has moved 0.8 Å off its site. At a charge of +3, it has 3 O at 1.38 to 1.44 Å, and one O atom has moved 0.9 Å towards it.", "Formation energy, not settled: 5.26 eV with the Fermi level in mid-gap (−3.65 eV at the valence-band top and −0.32 eV at the conduction-band bottom), under the conditions of growth that favour the defect most, with a chemical potential, counted from the element at 0 K, of −1.03 eV for N, in equilibrium with N₂ gas at 1000 K and 1 bar. Where the energy is below zero, the defect would form until it had moved the Fermi level.", "At a charge of 0 the defect can capture an electron from the conduction-band bottom, which frees 3.88 eV. Its luminescence isn't settled, since its levels aren't, so these numbers are only for information. The atoms then move, by 8.4 amu^½ Å in mass-weighted distance, and give 1.43 eV to phonons, so the emission peaks at 2.45 eV. Of that relaxation, 0.41 eV is the correction for the cell's size, mostly for the ions' polarisation beyond it. The motion and its forces are only those within the cell. By the forces that set off that motion, the phonons' mean energy is 74 meV, and so the Huang–Rhys factor is 19. That makes the band 0.76 eV wide at half its height in the cold, and 0.81 eV at 300 K. The two states' parabolas cross 1.1 eV up, which is the classical barrier to capture without light. Any error in HSE06's gap passes into these energies.", "At a charge of −3 at least one starting structure didn't settle, or rearranged the whole cell, and is left out. At a charge of +5 the correction for the cell's size is 1.1 eV. It takes the charge as a point, and hasn't been tested here at so high a charge, so what rests on that state is less sure than usual.", "These further numbers aren't settled. A state at a charge of −3 isn't counted, since the whole cell rearranged. If it is counted, then by r²SCAN's own states, at +5, +4, +3, +2, +1, 0, −1, −2 and −3, (−1/−3) lies 3.13 eV above the valence-band top. The formation energy in mid-gap is then 5.15 eV, under the conditions of growth that favour the defect most.", "No functional gave this defect settled charges or levels, so there are none to compare.", "The remaining notes are on the crystal's structure and ground state.", "The crystal lies 48 meV per atom above another structure of this formula, a measured one (COD 1528988) in space group P2_1/c."]}, "run_times": {"this_property": ["Our DFT code, r²SCAN single point (6 atoms, 150 k-points): 5 s on 4 vCPUs (AMD EPYC).", "Our DFT code, HSE06 single point with band energies (6 atoms, 72 k-points, bands at 3 k-points): 16 s on 16 vCPUs (AMD EPYC).", "Our DFT code, r²SCAN single point with band energies (6 atoms, 256 k-points, bands at 4 k-points): 7 s on 4 vCPUs (AMD EPYC).", "Our DFT code, r²SCAN DFPT Γ-point phonons, permittivity and Born charges with their ground state (6 atoms, 150 k-points, further k-points of its own for the field's response): 28 s on 4 vCPUs (AMD EPYC).", "pydefect, finite-size charge corrections, 38 runs: 2 to 4 s each on 4 vCPUs, summing to 98 s.", "Its runs, timed or not, include those on the perfect crystal, and any on an element, but not those behind its hull of competing phases."]}}